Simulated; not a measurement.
{"material": "amorphous Si₇₀N₃₀ at 2.607 g/cm³", "nominal_atomic_percent": {"N": 30.0, "Si": 70.0}, "how_its_cells_were_made": "Learned potentials (NEPs) cooled 6 melts of about 100 atoms (starting temperature 3100 to 3200 K) at 5.4 to 22 K/ps, at the stated density. Of several coolings of each, the amorphous one of lowest energy was annealed by the learned potential PET-MAD. The amorphous ones were 6 from NEP89. VASP, in r²SCAN+rVV10 without spin, then relaxed each glass's atoms at 0 K. Springs hindered gas molecules from forming while it was hot. The density is an input. So fast a quench leaves far more dangling bonds than a real film has, and the composition may really crystallise or unmix.", "cells": 6, "density": {"method": "It's an input.", "g_per_cm3": 2.61}, "pressure": {"method": "The static pressure at that density, in r²SCAN+rVV10 by our DFT code.", "known_error": "It was within 1.5 GPa of VASP's in 19 films. It depends on the quench, and isn't a prediction of a deposited film's stress.", "gpa": -0.4}, "thermal_conductivity": {"method": "Calculated by the harmonic theory of Allen and Feldman, in r²SCAN+rVV10 without spin, by our plane-wave PAW DFT code. That relaxed each cell's atoms again at its volume, to 0.003 eV/Å, and found its force constants by perturbation theory, at 500 eV and the k-point (¼, ¼, ¼). They were interpolated to 4×4×4 wavevectors, with the long-ranged forces of the Born charges. Those forces are left out in cells 1, 3, 4, 5 and 6, where the filled and empty levels at that k-point, which may be a defect's, lie within 0.5 eV, and the levels there are smeared by 0.05 eV. A mode's diffusivity sums its couplings to the others by the heat flux, and we gave that sum's delta function a Gaussian's standard deviation of 1.3 to 1.4 meV, which is four spacings of the lower half of the modes. The modes have Bose–Einstein statistics, and the structure is frozen at every temperature. Anharmonicity, the long free paths of sound waves, any electrons' heat and a film's interfaces are left out.", "known_error": "It failed its check, and can read far too low. For 17 films of silicon nitride, silicon and carbon at room temperature, it gave a median 0.7 of the measured value, and 0.4 to 1.0 for eight in ten. It told them apart no better than one constant does. Hydrogenated silicon came out at a third of the measured value, and a bulk diamond-like carbon at under a tenth. Three carbon films read 0.8 to 1.5 at room temperature, and 0.4 to 0.9 at 100 K.", "numerical_tests": "In tests on ten networks' cells, more k-points moved the value at 300 K by 1% or less, and the Born charges' forces by up to 3%. Twice the atoms raised silicon's by 11%. VASP's force constants, with our own sum, agreed within about 1% in one cell.", "cautions": ["Some of these results are doubtful; see the notes after them."], "at_300_k_w_per_m_k": 0.871, "its_standard_error_over_the_cells": 0.003, "by_cell_at_300_k_w_per_m_k": {"1": 0.882, "2": 0.879, "3": 0.873, "4": 0.861, "5": 0.868, "6": 0.865}, "thermal_diffusivity_at_300_k_mm2_per_s": 0.467, "by_temperature_w_per_m_k": {"100 K": 0.439, "150 K": 0.626, "200 K": 0.745, "250 K": 0.821, "300 K": 0.871, "400 K": 0.931, "500 K": 0.963, "600 K": 0.981}, "notes_on_the_results": {"cautions": ["In every cell, halving or doubling the Gaussian changes the value at 100 K by 11 to 17%."]}}, "minimum_thermal_conductivity": {"method": "Cahill and Pohl's formula, for comparison, with the speeds of sound from Voigt's averages of VASP's r²SCAN+rVV10 elastic constants. For those a learned potential proposed how the ions follow a strain.", "known_error": "For 17 films, the value at 300 K was a median 0.75 of the measured one, and 0.55 to 1.5 for eight in ten. It told them apart no better than one constant does.", "longitudinal_and_transverse_speeds_km_per_s": [8.51, 4.94], "at_300_k_w_per_m_k": 1.3, "at_high_temperature_w_per_m_k": 1.7}, "thermodynamics": {"method": "Our harmonic sums over the same r²SCAN+rVV10 modes of our DFT code, at constant volume.", "known_error": "They weren't checked against measurements. They leave out anharmonicity, expansion, the glass transition and the configurational entropy.", "heat_capacity_j_per_g_k": {"100 K": 0.235, "150 K": 0.399, "200 K": 0.533, "250 K": 0.636, "300 K": 0.715, "400 K": 0.823, "500 K": 0.889, "600 K": 0.93}, "vibrational_entropy_at_300_k_j_per_k_and_mole_of_atoms": 15.2, "zero_point_energy_mev_per_atom": 83.6}, "vibrations": {"method": "Our sums over the same harmonic r²SCAN+rVV10 modes and Allen–Feldman diffusivities of our DFT code, with the cells pooled. A participation ratio is 1 where all atoms share a mode's energy equally.", "known_error": "They weren't checked against measurements. In four cells of various glasses, VASP's wavenumbers agreed within about 5 cm⁻¹ (root mean square). So small a cell describes the lowest band poorly, and overstates a localised mode's participation ratio.", "columns": ["per cent of the modes", "their mean diffusivity in mm²/s", "per cent of the conductivity at 300 K", "their mean participation ratio at Γ", "per cent of the infrared intensity at Γ, by the Born charges of cell 2"], "by_wavenumber_per_cm": {"0 to 100": [2.2, 1.964, 13.5, 0.21, 0.3], "100 to 200": [15.9, 0.655, 31.2, 0.42, 0.8], "200 to 300": [14.3, 0.611, 24.4, 0.5, 1.6], "300 to 400": [16.8, 0.439, 18.3, 0.48, 3.4], "400 to 500": [17.3, 0.229, 8.6, 0.37, 6.2], "500 to 600": [9.3, 0.131, 2.2, 0.24, 5.4], "600 to 700": [4.5, 0.11, 0.8, 0.18, 3.5], "700 to 800": [4.0, 0.038, 0.2, 0.07, 18.2], "800 to 900": [8.2, 0.066, 0.5, 0.12, 32.1], "900 to 1000": [5.9, 0.077, 0.3, 0.12, 22.3], "1000 to 1100": [1.3, 0.027, 0.0, 0.05, 5.9], "1100 to 1200": [0.2, 0.0, 0.0, 0.02, 0.2]}}, "run_times": ["r²SCAN+rVV10 relaxation, perturbation theory and Allen–Feldman sums in our DFT code, 5 runs (100 atoms): 520 to 644 s each on 16 vCPUs (AMD EPYC).", "r²SCAN+rVV10 relaxation, perturbation theory with a field and Allen–Feldman sums in our DFT code (100 atoms): 738 s on 16 vCPUs (AMD EPYC)."]}